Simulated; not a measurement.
{"formula": "RbBeScTe3", "space_group": "Cmcm", "property": "spin–orbit splittings at the band edges", "method": {"name": "r²SCAN with spin–orbit coupling", "program": "dft", "known_error": "In our tests on 11 semiconductors with no atom heavier than tellurium, r²SCAN's split-off energies were typically 5% under the measured ones (in Carrier and Wei, arXiv:cond-mat/0403409), while its gaps are usually too narrow, and its spin splittings have had only one test against measurement (Sakano et al., arXiv:1205.3005)."}, "notes": ["The bands, and so the gap, were made self-consistent with spin–orbit coupling, with no atom moved.", "The crystal has an inversion, which with time reversal keeps every level twofold, so no band's spins are split.", "Coordinates of k are in the reciprocal axes of the conventional cell.", "The remaining notes are on the crystal's structure and ground state.", "Without spin–orbit coupling, a narrow gap in r²SCAN+rVV10 of a compound of Sb, Te, Hg or Tl can be too wide as well as too narrow.", "With spin–orbit coupling a gap in r²SCAN+rVV10 is usually too narrow, so it needn't be nearer the real one than the gap without."], "structure": {"cell": {"a": 4.143, "b": 16.012, "c": 11.071}, "sites": [["Rb", "4c", 0, 0.2566, 0.25], ["Be", "4c", 0, 0.5376, 0.25], ["Sc", "4a", 0, 0, 0], ["Te", "4c", 0, 0.943, 0.25], ["Te", "8f", 0, 0.3794, 0.5634]], "relaxed_in": "r²SCAN+rVV10", "starting_structure": "a calculated one from the Open Quantum Materials Database"}, "values": {"r²SCAN_gap_without_the_coupling_eV": 1.17, "r²SCAN_gap_with_the_coupling_eV": 0.97, "valence_top_at": "Γ", "conduction_bottom_at": "zone-boundary point k = (0, 1, 0)", "valence_spin_splitting_meV": 0, "valence_spin_splitting_coefficient_α_eV_Å": 0, "conduction_spin_splitting_meV": 0, "conduction_spin_splitting_coefficient_α_eV_Å": 0}, "ground_state": {"method": "r²SCAN+rVV10", "program": "dft", "energy_above_hull_meV_per_atom": 6, "magnetic_order": "none"}, "notes_on_the_results": {"notes": ["Without the coupling, neither edge is a threefold level that lies clear of the other bands, so no split-off energy is given."]}, "run_times": {"this_property": ["r²SCAN single point, 2 runs (12 atoms): 9 s (24 k-points) and 16 s (120 k-points) on 4 vCPUs (Intel Xeon).", "r²SCAN single point with band energies, 2 runs (12 atoms, 24 k-points): 10 s (bands at 8 k-points) and 19 s (bands at 49 k-points) on 4 vCPUs (Intel Xeon).", "r²SCAN+SOC single point with band energies (12 atoms, 24 k-points, with a search for the band edges over many further k-points): 9 s on 16 vCPUs (AMD EPYC).", "Together these used 6.0 vCPU-minutes."]}}